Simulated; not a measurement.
{"formula": "VMn5Co6", "space_group": "Cmmm", "property": "relaxed structure and formation energy", "method": {"name": "r²SCAN", "program": "dft", "known_error": "On magnetic metals in our tests, it missed measured formation enthalpies by 0.08 eV per atom and volumes by 2% on average. Its competing phases and elements may have used any of our builds. Put on one zero, their energies agreed within 0.13 meV per atom in nine of ten, but about one magnetic run in fifty ended in another state."}, "notes": ["A learned potential took the relaxation's first steps, and DFT finished it. No distortion of lower symmetry was looked for, except any that an order of spins or orbitals brings, so the crystal may be unstable against one.", "The hull is built from a list of measured and predicted phases of these elements, in the same method. Most of those were relaxed by a learned potential and then loosely by DFT, which in a few left the potential's cell as it was.", "In our tests the cohesive energies of 22 transition metals missed by 0.4 eV per atom on average, and a compound carries its elements' errors in proportion.", "The states at the Fermi level are averaged over about 0.1 eV.", "A label such as Mn1 counts that element's sites, in the structure's order.", "The formation energy is relative to bcc V, antiferromagnetic δ-Mn (lower in r²SCAN than its usual form) and ferromagnetic fcc Co (lower in r²SCAN than its usual form).", "Our list of phases has no other structure of this formula, so none was compared.", "r²SCAN puts the magnetic metals Cr, Fe and Co too low in energy beside many of their compounds, so one that has been made can seem unstable, most of all where that element is among its competing phases. In our tests, the formation energies of CoSb, Co₂P, Zr₂Co, HfCo₂, FeGe, FeSi and Cr₃Si lay about 0.1 to 0.2 eV per atom above measured ones, but those of Pt's alloys with Cr or Fe (CrPt₃, FePt, FePt₃ and Fe₃Pt) lay about as far below.", "r²SCAN can give a metal moments that are too large, or that the real one lacks, and can choose the wrong order.", "r²SCAN's large moments on Mn made several metals' volumes over 5% too large in our tests."], "values": {"formation_energy_eV_per_atom": -0.194, "energy_above_hull_meV_per_atom": 3, "cohesive_energy_eV_per_atom": 4.29, "band_gap_eV": 0.0, "states_at_fermi_level_per_eV_per_atom": 0.44, "unenhanced_sommerfeld_coefficient_mJ_per_K2_per_mol_of_atoms": 1.04, "density_g_per_cm3": 8.03, "volume_Å3_per_atom": 11.71, "magnetic_order": "ferrimagnetic", "kind_of_order_is_decided_in_this_method": true, "net_moment_μB_per_formula_unit": 22.19, "dimensions_of_bonding": 3, "is_polar": false, "nearest_neighbours_Å": {"V–Co": 2.45, "Mn–Co": 2.47}, "neighbours": {"V": "8 Co (4 at 2.45 and 4 at 2.46 Å) and 6 Mn (2 at 2.86 and 4 at 2.88 Å)", "Mn1": "8 Co (4 at 2.47 and 4 at 2.50 Å), 4 Mn at 2.86 Å and 2 V at 2.86 Å", "Mn2": "8 Co (6 at 2.47 and 2 at 2.48 Å), 4 Mn (2 at 2.83 and 2 at 2.86 Å) and 2 V at 2.88 Å", "Mn3": "8 Co (4 at 2.49, 2 at 2.50 and 2 at 2.51 Å) and 6 Mn at 2.86 Å", "Co1": "2 V at 2.46 Å, 6 Mn (2 at 2.48 and 4 at 2.50 Å) and 6 Co (1 at 2.79, 4 at 2.84 and 1 at 2.94 Å)", "Co2": "1 V at 2.45 Å, 7 Mn (4 at 2.47, 2 at 2.49 and 1 at 2.51 Å) and 6 Co (1 at 2.82, 2 at 2.84 and 3 at 2.90 Å)"}, "lowest_mixture_of_other_formulas": [{"formula": "MnCo2", "space_group": "Cmmm", "share_of_atoms": 0.333, "formation_energy_eV_per_atom": -0.151, "structure_is_from": "our own calculations"}, {"formula": "Mn2Co", "space_group": "I4/mmm", "share_of_atoms": 0.333, "formation_energy_eV_per_atom": -0.227, "structure_is_from": "our own calculations"}, {"formula": "VMnCo2", "space_group": "Fm-3m", "share_of_atoms": 0.333, "formation_energy_eV_per_atom": -0.212, "structure_is_from": "our own calculations"}], "energy_above_that_mixture_meV_per_atom": 3}, "structure": {"cell": {"a": 4.044, "b": 12.136, "c": 5.727}, "sites": [["V", "2a", 0, 0, 0], ["Mn", "2d", 0, 0, 0.5], ["Mn", "4i", 0, 0.3313, 0], ["Mn", "4j", 0, 0.3333, 0.5], ["Co", "4l", 0, 0.5, 0.2437], ["Co", "8n", 0, 0.1646, 0.2464]], "relaxed_in": "r²SCAN", "before_relaxation": {"source": "a calculated one from the Alexandria database", "space_group": "Cmmm", "cell": {"a": 4.054, "b": 12.17, "c": 5.736}, "sites": [["V", "2a", 0, 0, 0], ["Mn", "2d", 0, 0, 0.5], ["Mn", "4i", 0, 0.3324, 0], ["Mn", "4j", 0, 0.3336, 0.5], ["Co", "4l", 0, 0.5, 0.2457], ["Co", "8n", 0, 0.1654, 0.2474]]}}, "notes_on_the_results": {"notes": ["The relaxed crystal is itself among the listed phases, one from Alexandria."]}, "run_times": {"relaxation_and_ground_state": ["The learned potential PET-OMat, first guess at the structure, which DFT may not use (12 atoms): 13 s on 4 vCPUs (AMD EPYC).", "r²SCAN single point (12 atoms, 72 k-points, spin-polarised): 86 s on 4 vCPUs (Intel Xeon).", "r²SCAN single point (12 atoms, 320 k-points, spin-polarised, light settings): 22 s on 16 vCPUs (AMD EPYC).", "r²SCAN relaxation, 4 runs (spin-polarised): from 17 s (12 atoms, 270 k-points, 5 steps) to 72 s (24 atoms, 140 k-points, 7 steps) on 16 vCPUs (AMD EPYC), summing to 2.6 min.", "r²SCAN single point, 38 runs (spin-polarised): from 6 s (12 atoms, 320 k-points, light settings) to 51 s (48 atoms, 96 k-points, light settings) on 16 vCPUs, summing to 10 min.", "r²SCAN single point with band energies (12 atoms, 576 k-points, bands at 261 k-points, spin-polarised): 29 s on 16 vCPUs (AMD EPYC).", "Together these used 3.8 vCPU-hours."]}}